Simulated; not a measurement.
{"formula": "Y2Ni4InGa3", "space_group": "P-4m2", "property": "relaxed structure and formation energy", "method": {"name": "r²SCAN", "program": "dft", "known_error": "On magnetic metals in our tests, it missed measured formation enthalpies by 0.08 eV per atom and volumes by 2% on average. Its competing phases and elements may have used any of our builds. Put on one zero, their energies agreed within 0.13 meV per atom in nine of ten, but about one magnetic run in fifty ended in another state."}, "notes": ["A learned potential took the relaxation's first steps, and DFT finished it. No distortion of lower symmetry was looked for, except any that an order of spins or orbitals brings, so the crystal may be unstable against one.", "The hull is built from a list of measured and predicted phases of these elements, in the same method. Most of those were relaxed by a learned potential and then loosely by DFT, which in a few left the potential's cell as it was.", "In our tests the cohesive energies of 22 transition metals missed by 0.4 eV per atom on average, and a compound carries its elements' errors in proportion.", "The states at the Fermi level are averaged over about 0.1 eV.", "A label such as Ni1 counts that element's sites, in the structure's order.", "Our list of phases has no other structure of this formula, so none was compared."], "caution": "Some of these results are doubtful; see the notes after them.", "values": {"formation_energy_eV_per_atom": -0.53, "energy_above_hull_meV_per_atom": 59, "cohesive_energy_eV_per_atom": 4.31, "band_gap_eV": 0.0, "states_at_fermi_level_per_eV_per_atom": 0.71, "unenhanced_sommerfeld_coefficient_mJ_per_K2_per_mol_of_atoms": 1.67, "density_g_per_cm3": 7.3, "volume_Å3_per_atom": 16.76, "magnetic_order": "antiferromagnetic", "kind_of_order_is_decided_in_this_method": false, "net_moment_μB_per_formula_unit": 0.0, "dimensions_of_bonding": 3, "is_polar": false, "nearest_neighbours_Å": {"Ni–Ga": 2.33, "Ni–In": 2.53, "Y–Ni": 3.1}, "neighbours": {"Y": "8 Ni (4 at 3.10 and 4 at 3.16 Å), 6 Ga (4 at 3.11 and 2 at 3.33 Å) and 2 In at 3.33 Å", "Ni1 and Ni2": "4 Ga at 2.38 Å, 4 Ni at 2.88 Å and 4 Y at 3.16 Å [distorted cuboctahedron]", "Ni3": "3 Ga (1 at 2.33 and 2 at 2.53 Å), 2 In at 2.53 Å and 4 Y at 3.10 Å", "In": "4 Ni at 2.53 Å, 4 Ga at 2.88 Å and 4 Y at 3.33 Å [distorted cuboctahedron]", "Ga1": "4 Ni at 2.53 Å, 4 In at 2.88 Å and 4 Y at 3.33 Å [distorted cuboctahedron]", "Ga2": "5 Ni (1 at 2.33 and 4 at 2.38 Å) and 4 Y at 3.11 Å"}, "shortest_distances_of_other_pairs_Å": {"Ga–Ga": 3.78}, "lowest_mixture_of_other_formulas": [{"formula": "YNi3Ga2", "space_group": "P-62m", "share_of_atoms": 0.6, "formation_energy_eV_per_atom": -0.566, "structure_is_by_analogy": true}, {"formula": "YNiGa2", "space_group": "Cmmm", "share_of_atoms": 0.2, "formation_energy_eV_per_atom": -0.708, "structure_is_by_analogy": true}, {"formula": "YNiIn2", "space_group": "Cmcm", "share_of_atoms": 0.2, "formation_energy_eV_per_atom": -0.535, "structure_is_from": "the Materials Project"}], "energy_above_that_mixture_meV_per_atom": 59}, "structure": {"cell": {"a": 4.072, "c": 10.111}, "sites": [["Y", "2g", 0, 0.5, 0.2388], ["Ni", "1a", 0, 0, 0], ["Ni", "1b", 0.5, 0.5, 0], ["Ni", "2g", 0, 0.5, 0.6485], ["In", "1c", 0.5, 0.5, 0.5], ["Ga", "1d", 0, 0, 0.5], ["Ga", "2g", 0, 0.5, 0.8788]], "relaxed_in": "r²SCAN", "before_relaxation": {"source": "a calculated one from the Alexandria database", "space_group": "P-4m2", "cell": {"a": 4.068, "c": 10.402}, "sites": [["Y", "2g", 0, 0.5, 0.2382], ["Ni", "1a", 0, 0, 0], ["Ni", "1b", 0.5, 0.5, 0], ["Ni", "2g", 0, 0.5, 0.6509], ["In", "1c", 0.5, 0.5, 0.5], ["Ga", "1d", 0, 0, 0.5], ["Ga", "2g", 0, 0.5, 0.8782]]}}, "notes_on_the_results": {"notes": ["The formation energy is relative to hcp Y (ferromagnetic in r²SCAN, unlike the real metal; the moments lower that metal by about 40 meV per Y atom), ferromagnetic fcc Ni, tetragonal In and α-Ga.", "The YNi₃Ga₂ in the mixture lies 14 meV per atom below a measured form, which is in space group P6/mmm (COD 1523637).", "The YNiGa₂ in the mixture lies 14 meV per atom below a measured form, which is in space group Cmcm (COD 1523101).", "The magnetic order is undecided, since the lowest states are too close to rank with confidence. DFT often gives a metal weak moments that the real one lacks, so this one's may not be real."]}, "run_times": {"relaxation_and_ground_state": ["The learned potential PET-OMat, first guess at the structure, which DFT may not use (10 atoms): 10 s on 4 vCPUs (Intel Xeon).", "r²SCAN single point, 14 runs: from 14 s (10 atoms, 196 k-points, light settings) to 80 s (20 atoms, 98 k-points, spin-polarised, light settings) on 4 vCPUs (Intel Xeon), summing to 10 min.", "r²SCAN single point, 4 runs (spin-polarised): from 20 s (10 atoms, 576 k-points) to 45 s (40 atoms, 54 k-points, light settings) on 16 vCPUs, summing to 2.3 min.", "r²SCAN relaxation, 4 runs (5 steps): from 7 s (10 atoms, 256 k-points) to 63 s (20 atoms, 288 k-points, spin-polarised) on 16 vCPUs, summing to 2.2 min.", "r²SCAN single point (20 atoms, 128 k-points, spin-polarised, light settings): 88 s on 16 vCPUs (AMD EPYC).", "r²SCAN single point with band energies (20 atoms, 288 k-points, bands at 96 k-points, spin-polarised): 2.7 min on 16 vCPUs (Intel Xeon).", "Together these used 3.0 vCPU-hours."]}}